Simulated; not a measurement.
{"formula": "Ba4HfTi3O12", "space_group": "I4mm", "property": "surface energy and band edges", "of": {"face": "(1 0 1)", "terminations": ["half a plane of O, with Ba2HfTiO2 at 1.40 Å beneath it as cut", "half a plane of O, with Ba2Ti2O2 at 1.45 Å beneath it as cut"]}, "method": {"name": "r²SCAN on a slab", "program": "dft"}, "notes": ["Those differ slightly, which adds to the error of any difference between the runs, and can by itself fail a check.", "The cut leaves half of one plane on each side, and a face that ends in a whole plane can have very different values.", "The cut breaks 25.9 Ba–O (2.83 to 2.92 Å), 6.5 Ti–O (2.02 to 2.27 Å) and 2.2 Hf–O (2.08 Å) bonds per nm², for the two new faces together.", "The slab's two sides differ, so its energy and stress are their means, and any pair of numbers is in the order of the terminations.", "The slab is bare and stoichiometric. A learned potential (PET-OMat) chose its cut.", "The values leave out spin–orbit coupling.", "The remaining notes are on the crystal's structure and ground state.", "The gap in r²SCAN is typically 20 to 30% too narrow, by our tests."], "caution": "Some of these results are doubtful; see the notes after them.", "values": {"mean_surface_energy_J_per_m2": null, "ionisation_energy_eV": null, "electron_affinity_eV": null}, "structure": {"cell": {"a": 8.061, "c": 8.185}, "sites": [["Ba", "8c", 0.2493, 0.2493, 0], ["Hf", "2a", 0, 0, 0.2527], ["Ti", "2a", 0, 0, 0.7507], ["Ti", "4b", 0, 0.5, 0.2377], ["O", "2a", 0, 0, 0.0001], ["O", "2a", 0, 0, 0.5129], ["O", "4b", 0, 0.5, 0.0154], ["O", "8d", 0.2496, 0, 0.7557], ["O", "8d", 0.2574, 0, 0.2584]], "relaxed_in": "r²SCAN", "starting_structure": "an ordered model of a disordered alloy, made by putting other elements into a structure from the Materials Project or the Crystallography Open Database and relaxing it with the learned potential PET-OMat", "slab": {"atoms": 60, "thickness_A": 17.2, "surface_cell": {"a": 7.02, "b": 7.02, "gamma": 70.1}}}, "ground_state": {"method": "r²SCAN", "program": "dft", "energy_above_hull_meV_per_atom": 8, "magnetic_order": "none"}, "notes_on_the_results": {"notes": ["As cut, the slab has an electric field inside, from a polar cut or from charge that passes between its sides, and it wasn't relaxed. Another termination of this face needn't have one. Such a field tilts a slab's levels, and makes its energy depend on its thickness. So its figures are unreliable, and none is given as a value."], "on_the_method": {"known_error": "None applies, since it gives no value."}}, "run_times": {"this_property": ["The learned potential PET-OMat, first guess at the structure, which DFT may not use (20 atoms): 8 s on 4 vCPUs (Intel Xeon).", "The learned potential PET-OMat, screening and relaxations of candidate slabs, 6 runs (at most 128 atoms): from 68 s (1 face) to 6.4 min (12 faces) on 16 vCPUs (AMD EPYC), summing to 15 min.", "r²SCAN single point, 23 runs: from 18 s (40 atoms, 9 k-points, cell with vacuum) to 11 min (120 atoms, 40 k-points, cell with vacuum) on 16 vCPUs, summing to 40 min.", "r²SCAN single point, 7 runs: from 20 s to 28 s (both of those: 20 atoms, 45 k-points) on 4 vCPUs (AMD EPYC), summing to 2.8 min.", "r²SCAN relaxation in a fixed cell, 6 runs (cell with vacuum): from 32 s (40 atoms, 9 k-points, 7 steps) to 77 s (60 atoms, 9 k-points, 8 steps) on 16 vCPUs (AMD EPYC), summing to 5.0 min.", "r²SCAN single point with band energies, 3 runs (9 k-points, cell with vacuum): from 54 s (60 atoms, bands at 13 k-points) to 2.4 min (100 atoms, bands at 16 k-points) on 16 vCPUs (AMD EPYC), summing to 4.5 min.", "r²SCAN single point with band energies, 2 runs (20 atoms, bands at 1 k-point): 15 s (3×3×3 k-mesh) and 16 s (32 k-points) on 4 vCPUs (AMD EPYC).", "HSE06 single point (20 atoms, 32 k-points): 25 s on 16 vCPUs (AMD EPYC).", "HSE06 single point, 3 runs (4 k-points, cell with vacuum): from 7.5 min (40 atoms) to 21 min (60 atoms) on 16 vCPUs (AMD EPYC), summing to 38 min.", "r²SCAN single point, 2 runs (100 atoms, cell with vacuum): 3.3 min (9 k-points) and 8.1 min (49 k-points) on 16 vCPUs (AMD EPYC).", "Together these used 31 vCPU-hours.", "These runs were for 8 cuts of its faces together."]}}